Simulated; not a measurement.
{"formula": "Ra4Au", "space_group": "Pm-3m", "property": "optical response and colour of a metal", "method": {"name": "r²SCAN", "program": "dft", "known_error": "In our tests on 21 metals, its reflectance near 633 nm missed the measured one by 4 percentage points in the median, but by 19 to 28 in copper, TiN and AuAl₂, and in an earlier test by 38 in VN."}, "notes": ["The spectrum is that of independent particles, without local fields or spin–orbit coupling. The free electrons' damping isn't calculated, but taken as 0.1 eV. The transitions between bands are smeared by 0.1 eV, and their lifetimes, which would smooth peaks and dips, are left out.", "A reflectance is a flat surface's at normal incidence, and the colour is that of its mirror reflection in daylight. They and ε are means over polarisations. The film is free-standing and has that mean ε, and the sunlight is AM1.5G. The sphere is far smaller than the wavelength, and a value for a range is a mean over photon energy. The dip is the lowest clear local minimum from 390 to 750 nm, and its place is only rough.", "r²SCAN puts the filled d bands of Au too high, so any transitions from them begin too low, in a true metal by some tenths of an eV.", "The lowest plasmon is taken as the first energy at which ε₁ rises through zero with an ε₂ under 2, or under 5 if that zero is sharp. The strongest peak of energy loss can lie far higher.", "The remaining notes are on the crystal's structure and ground state.", "Nearly all the compounds of Ra from which the hull is built are copies of like elements' compounds, so a missing competing phase is likelier than usual."], "structure": {"cell": {"a": 6.764}, "sites": [["Ra", "1a", 0, 0, 0], ["Ra", "3c", 0, 0.5, 0.5], ["Au", "1b", 0.5, 0.5, 0.5]], "relaxed_in": "r²SCAN", "starting_structure": "a guess, made by putting other elements into another crystal's structure, with its cell estimated from like compounds, by learned potentials and a fit to DFT's volumes"}, "values": {"unscreened_plasma_energy_of_free_electrons_eV": 2.24, "lowest_plasmon_eV": 3.99, "interband_onset_eV": null, "width_of_clear_window_above_plasmon_eV": 0.0, "reflectance_percent": {"450 nm": 64, "550 nm": 63, "633 nm": 59, "650 nm": 59}, "permittivity_at_633_nm": {"ε1": -6.4, "ε2": 11}, "dip_in_reflectance": {"wavelength_nm": 410, "reflectance_percent": 59}, "interband_ε2": {"0.5 eV": 41, "0.75 eV": 39, "1 eV": 19, "1.25 eV": 21, "1.5 eV": 18, "2 eV": 10, "3 eV": 2.9, "5 eV": 2.2}, "plasmonic_quality_−ε1/ε2_at_633_nm": 0.6, "colour_CIELAB": {"L*": 82, "a*": -2, "b*": -2, "C*": 3}, "sunlight_absorbed_by_an_opaque_piece_percent": 40, "daylight_through_a_10_nm_film_percent": 42, "absorption_of_a_small_sphere_in_water_um2_per_um3": {"400 to 700 nm": 49, "700 to 1350 nm": 7.6}, "mean_interband_ε2_from_800_to_2500_nm": 28}, "ground_state": {"method": "r²SCAN", "program": "dft", "energy_above_hull_meV_per_atom": 0, "magnetic_order": "none"}, "notes_on_the_results": {"notes": ["The mean ε₁ first rises through zero at 0.35 eV, but with an ε₂ of 44 that is too damped to count as a plasmon. The lowest zero that is sharp, or has little loss, is the plasmon at 3.99 eV.", "Up to 8 eV, the mean ε₂ of the transitions between bands has local peaks of 48 at 0.6 eV and 2.4 at 5.2 eV. It is already over 1 at 0.3 eV, the lowest energy that is looked at, so no onset is given. It is over 1 at the plasmon, so no clear window, in which it would stay under 1, opens there.", "Between 0.5 and 5 eV, a small sphere of it in water absorbs with its most prominent peak at 3.24 eV, where its cross-section for each volume is 175 μm² per μm³ and ε is −2.9 + 1.8i. The sphere's plasmon needs ε₁ near −3.5 and a small ε₂."]}, "run_times": {"this_property": ["r²SCAN single point with independent-particle optics (5 atoms, 256 k-points, 99 empty bands, k·p interpolation between the k-points): 18 min on 4 vCPUs (Intel Xeon)."]}}